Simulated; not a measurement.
{"formula": "Ca2LaCBi", "space_group": "P4/mmm", "property": "band gap", "method": {"name": "HSE06, without phonons or spin–orbit coupling, but for the values that name the coupling", "program": "dft", "known_error": "In our tests HSE06 closed several narrow gaps, of up to 0.3 eV, and an optical one of 0.75 eV. A zero can also be false where the real crystal has a lower symmetry."}, "structure": {"cell": {"a": 5.049, "c": 5.109}, "sites": [["Ca", "2e", 0, 0.5, 0.5], ["La", "1a", 0, 0, 0], ["C", "1b", 0, 0, 0.5], ["Bi", "1c", 0.5, 0.5, 0]], "relaxed_in": "r²SCAN+rVV10", "starting_structure": "a calculated one from the Alexandria database"}, "values": {"band_gap_eV": 0.0, "band_gap_with_spin_orbit_eV": 0.0}, "ground_state": {"method": "r²SCAN+rVV10", "program": "dft", "energy_above_hull_meV_per_atom": 30, "band_gap_eV": 0.0, "band_gap_with_spin_orbit_eV": 0.0, "magnetic_order": "none"}, "notes_on_the_results": {"notes": ["When HSE06 is made self-consistent with spin–orbit coupling, there is still no gap."]}, "run_times": {"this_property": ["HSE06 single point with band energies (5 atoms, 108 k-points, bands at 6 k-points): 10 s on 16 vCPUs (AMD EPYC).", "r²SCAN+SOC single point with band energies (5 atoms, 200 k-points, with a search for the band edges over many further k-points): 9 s on 16 vCPUs (AMD EPYC).", "HSE06+SOC single point with band energies (5 atoms, 108 k-points, bands at 3 k-points): 85 s on 16 vCPUs (AMD EPYC).", "r²SCAN single point, 2 runs (5 atoms): 6 s (5×5×5 k-mesh) and 11 s (686 k-points) on 4 vCPUs (AMD EPYC).", "r²SCAN single point with band energies (5 atoms, 320 k-points, bands at 168 k-points): 13 s on 4 vCPUs (AMD EPYC).", "Together these used 30 vCPU-minutes."]}}